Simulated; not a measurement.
{"series": "Ions by the loss of Et from InEt2X, in the gas", "what_changes": "the ligand X", "about": "These values are gathered from the members' own records, and the series may have further members that aren't given here. A pair of members is compared in the methods that have both. The methods disagree on it if two put it in opposite orders, each by more than any stated margin, and it's otherwise too close to tell if one is within that margin. Signs are counted likewise. A percentage is null where the mean size is within the margin. Agreement between methods doesn't show that they're right.", "quantities": [{"quantity": "the threshold at 0 K of dissociative attachment, with the electron on what is lost, in eV", "methods_and_checks": ["A threshold is the least energy that an electron has to bring for the parts at rest, with no barrier or resonance calculated, and a negative one means that the step gives out energy. Single points in PySCF, in a triple-zeta basis with diffuse functions (quadruple zeta for CCSD(T)), on ωB97X-D3(BJ) structures, with a shared spin–orbit shift and, unless the value is vertical, zero-point energy. A member may never have been made. Each ion has the lowest form that any start reached. Other isomers weren't searched for, and may lie lower. Thresholds of attachment aren't checked against measurements."], "members": [{"member": "e⁻ + InHEt2 → InHEt + C2H5⁻ (X = H)", "ωB97M-V": 2.72, "PBE0-D3(BJ)": 2.72, "r²SCAN-D4": 2.6, "B2GP-PLYP-D3(BJ)": 2.75, "CCSD(T)": 2.72}, {"member": "e⁻ + InEt3 → InEt2 + C2H5⁻ (X = Et)", "ωB97M-V": 2.71, "PBE0-D3(BJ)": 2.69, "r²SCAN-D4": 2.56, "B2GP-PLYP-D3(BJ)": 2.73, "CCSD(T)": 2.7}, {"member": "e⁻ + InEt2Cl → InEtCl + C2H5⁻ (X = Cl)", "ωB97M-V": 2.66, "PBE0-D3(BJ)": 2.63, "r²SCAN-D4": 2.5, "B2GP-PLYP-D3(BJ)": 2.66, "CCSD(T)": 2.65}, {"member": "e⁻ + InEt2(hmds) → InEt(hmds) + C2H5⁻ (X = hmds, bis(trimethylsilyl)amido)", "ωB97M-V": 2.76, "PBE0-D3(BJ)": 2.74, "r²SCAN-D4": 2.57, "B2GP-PLYP-D3(BJ)": 2.77}], "agreement": {"margin": 0.05, "all methods": {"on_each_member's_sign": {"agree": 4, "disagree": 0}, "on_each_pair's_order": {"agree": 2, "disagree": 0, "too_close_to_tell": 4}}, "PBE0-D3(BJ) against ωB97M-V": {"on_each_member's_sign": {"agree": 4, "disagree": 0}, "on_each_pair's_order": {"agree": 2, "disagree": 0, "too_close_to_tell": 4}, "mean_difference": -0.0175, "mean_absolute_difference_as_percent_of_the_mean_size": 0.6, "mean_absolute_difference_in_changes_between_members_as_percent_of_their_mean_size": 29.0}, "r²SCAN-D4 against ωB97M-V": {"on_each_member's_sign": {"agree": 4, "disagree": 0}, "on_each_pair's_order": {"agree": 2, "disagree": 0, "too_close_to_tell": 4}, "mean_difference": -0.155, "mean_absolute_difference_as_percent_of_the_mean_size": 5.7, "mean_absolute_difference_in_changes_between_members_as_percent_of_their_mean_size": 71.0}, "B2GP-PLYP-D3(BJ) against ωB97M-V": {"on_each_member's_sign": {"agree": 4, "disagree": 0}, "on_each_pair's_order": {"agree": 2, "disagree": 0, "too_close_to_tell": 4}, "mean_difference": 0.015, "mean_absolute_difference_as_percent_of_the_mean_size": 0.6, "mean_absolute_difference_in_changes_between_members_as_percent_of_their_mean_size": 32.3}, "CCSD(T) against ωB97M-V": {"on_each_member's_sign": {"agree": 3, "disagree": 0}, "on_each_pair's_order": {"agree": 1, "disagree": 0, "too_close_to_tell": 2}, "mean_difference": -0.00667, "mean_absolute_difference_as_percent_of_the_mean_size": 0.2, "mean_absolute_difference_in_changes_between_members_as_percent_of_their_mean_size": null}}}, {"quantity": "the threshold at 0 K of dissociative ionisation, in eV", "methods_and_checks": ["A threshold is the least energy that an electron has to bring for the parts at rest, with no barrier or resonance calculated, and a negative one means that the step gives out energy. Single points in PySCF, in a triple-zeta basis with diffuse functions (quadruple zeta for CCSD(T)), on ωB97X-D3(BJ) structures, with a shared spin–orbit shift and, unless the value is vertical, zero-point energy. A member may never have been made. Each ion has the lowest form that any start reached. Other isomers weren't searched for, and may lie lower. The check that follows covers only the members that are marked as within it. On 16 measured thresholds of dissociative ionisation (of halomethanes, three hydrides and three carbonyls), ωB97M-V is off by a mean of 0.25 eV (2.1%), which passes the limit of 3% that was set beforehand, as do its trends."], "members": [{"member": "e⁻ + InHEt2 → InHEt⁺ + C2H5 + 2 e⁻ (X = H)", "ωB97M-V": 8.6, "PBE0-D3(BJ)": 8.45, "r²SCAN-D4": 8.37, "B2GP-PLYP-D3(BJ)": 8.5, "CCSD(T)": 8.64}, {"member": "e⁻ + InEt3 → InEt2⁺ + C2H5 + 2 e⁻ (X = Et)", "ωB97M-V": 8.15, "PBE0-D3(BJ)": 7.95, "r²SCAN-D4": 7.85, "B2GP-PLYP-D3(BJ)": 8.01, "CCSD(T)": 8.18}, {"member": "e⁻ + InEt2Cl → InEtCl⁺ + C2H5 + 2 e⁻ (X = Cl)", "ωB97M-V": 9.24, "PBE0-D3(BJ)": 9.08, "r²SCAN-D4": 8.99, "B2GP-PLYP-D3(BJ)": 9.14, "CCSD(T)": 9.29}, {"member": "e⁻ + InEt2(hmds) → InEt(hmds)⁺ + C2H5 + 2 e⁻ (X = hmds, bis(trimethylsilyl)amido)", "ωB97M-V": 8.12, "PBE0-D3(BJ)": 7.91, "r²SCAN-D4": 7.78, "B2GP-PLYP-D3(BJ)": 8.0}], "agreement": {"margin": 0.05, "all methods": {"on_each_member's_sign": {"agree": 4, "disagree": 0}, "on_each_pair's_order": {"agree": 5, "disagree": 0, "too_close_to_tell": 1}}, "PBE0-D3(BJ) against ωB97M-V": {"on_each_member's_sign": {"agree": 4, "disagree": 0}, "on_each_pair's_order": {"agree": 5, "disagree": 0, "too_close_to_tell": 1}, "mean_difference": -0.18, "mean_absolute_difference_as_percent_of_the_mean_size": 2.1, "mean_absolute_difference_in_changes_between_members_as_percent_of_their_mean_size": 5.8}, "r²SCAN-D4 against ωB97M-V": {"on_each_member's_sign": {"agree": 4, "disagree": 0}, "on_each_pair's_order": {"agree": 5, "disagree": 0, "too_close_to_tell": 1}, "mean_difference": -0.28, "mean_absolute_difference_as_percent_of_the_mean_size": 3.3, "mean_absolute_difference_in_changes_between_members_as_percent_of_their_mean_size": 10.0}, "B2GP-PLYP-D3(BJ) against ωB97M-V": {"on_each_member's_sign": {"agree": 4, "disagree": 0}, "on_each_pair's_order": {"agree": 5, "disagree": 0, "too_close_to_tell": 1}, "mean_difference": -0.115, "mean_absolute_difference_as_percent_of_the_mean_size": 1.3, "mean_absolute_difference_in_changes_between_members_as_percent_of_their_mean_size": 3.7}, "CCSD(T) against ωB97M-V": {"on_each_member's_sign": {"agree": 3, "disagree": 0}, "on_each_pair's_order": {"agree": 3, "disagree": 0}, "mean_difference": 0.04, "mean_absolute_difference_as_percent_of_the_mean_size": 0.5, "mean_absolute_difference_in_changes_between_members_as_percent_of_their_mean_size": 1.8}}}, {"quantity": "the threshold at 0 K of dissociative attachment, with the electron on what remains, in eV", "methods_and_checks": ["A threshold is the least energy that an electron has to bring for the parts at rest, with no barrier or resonance calculated, and a negative one means that the step gives out energy. Single points in PySCF, in a triple-zeta basis with diffuse functions (quadruple zeta for CCSD(T)), on ωB97X-D3(BJ) structures, with a shared spin–orbit shift and, unless the value is vertical, zero-point energy. A member may never have been made. Each ion has the lowest form that any start reached. Other isomers weren't searched for, and may lie lower. Thresholds of attachment aren't checked against measurements."], "members": [{"member": "e⁻ + InHEt2 → InHEt⁻ + C2H5 (X = H)", "ωB97M-V": 1.19, "PBE0-D3(BJ)": 1.11, "r²SCAN-D4": 0.93, "B2GP-PLYP-D3(BJ)": 1.15, "CCSD(T)": 1.15}, {"member": "e⁻ + InEt3 → InEt2⁻ + C2H5 (X = Et)", "ωB97M-V": 1.19, "PBE0-D3(BJ)": 1.12, "r²SCAN-D4": 0.92, "B2GP-PLYP-D3(BJ)": 1.13, "CCSD(T)": 1.13}, {"member": "e⁻ + InEt2Cl → InEtCl⁻ + C2H5 (X = Cl)", "ωB97M-V": 0.37, "PBE0-D3(BJ)": 0.33, "r²SCAN-D4": 0.17, "B2GP-PLYP-D3(BJ)": 0.3, "CCSD(T)": 0.34}, {"member": "e⁻ + InEt2(hmds) → InEt(hmds)⁻ + C2H5 (X = hmds, bis(trimethylsilyl)amido)", "ωB97M-V": 0.61, "PBE0-D3(BJ)": 0.57, "r²SCAN-D4": 0.35, "B2GP-PLYP-D3(BJ)": 0.55}], "agreement": {"margin": 0.05, "all methods": {"on_each_member's_sign": {"agree": 4, "disagree": 0}, "on_each_pair's_order": {"agree": 5, "disagree": 0, "too_close_to_tell": 1}}, "PBE0-D3(BJ) against ωB97M-V": {"on_each_member's_sign": {"agree": 4, "disagree": 0}, "on_each_pair's_order": {"agree": 5, "disagree": 0, "too_close_to_tell": 1}, "mean_difference": -0.0575, "mean_absolute_difference_as_percent_of_the_mean_size": 6.8, "mean_absolute_difference_in_changes_between_members_as_percent_of_their_mean_size": 4.9}, "r²SCAN-D4 against ωB97M-V": {"on_each_member's_sign": {"agree": 4, "disagree": 0}, "on_each_pair's_order": {"agree": 5, "disagree": 0, "too_close_to_tell": 1}, "mean_difference": -0.247, "mean_absolute_difference_as_percent_of_the_mean_size": 29.5, "mean_absolute_difference_in_changes_between_members_as_percent_of_their_mean_size": 6.9}, "B2GP-PLYP-D3(BJ) against ωB97M-V": {"on_each_member's_sign": {"agree": 4, "disagree": 0}, "on_each_pair's_order": {"agree": 5, "disagree": 0, "too_close_to_tell": 1}, "mean_difference": -0.0575, "mean_absolute_difference_as_percent_of_the_mean_size": 6.8, "mean_absolute_difference_in_changes_between_members_as_percent_of_their_mean_size": 3.0}, "CCSD(T) against ωB97M-V": {"on_each_member's_sign": {"agree": 3, "disagree": 0}, "on_each_pair's_order": {"agree": 2, "disagree": 0, "too_close_to_tell": 1}, "mean_difference": -0.0433, "mean_absolute_difference_as_percent_of_the_mean_size": 4.7, "mean_absolute_difference_in_changes_between_members_as_percent_of_their_mean_size": 3.7}}}]}